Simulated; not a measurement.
{"formula": "Y8GeAs3Te3", "space_group": "R-3m", "property": "electric field gradients and quadrupole couplings", "method": {"name": "r²SCAN+rVV10", "program": "dft", "known_error": "In our tests on 74 crystals, 83 quadrupole couplings of various elements lay typically 10% from the measured ones, and within 25% four times in five, though small ones can be far off."}, "notes": ["The gradients are for atoms at rest. Vzz is the tensor's principal value of largest size. A coupling is the size of eQVzz/h, for the isotope's tabulated quadrupole moment Q (Stone, IAEA, INDC(NDS)-0833, 2021). A site's number counts its element's sites in the structure's order.", "Spin–orbit coupling is left out, which can move the gradients at and beside Te. In our tests it moved some heavy elements' by next to nothing, and Bi's in Bi₂Se₃ by over half."], "caution": "Some of these results are doubtful; see the notes after them.", "structure": {"cell": {"a": 8.328, "c": 20.901}, "sites": [["Y", "6c", 0, 0, 0.2607], ["Y", "18h", 0.1663, 0.8337, 0.5922], ["Ge", "3a", 0, 0, 0], ["As", "9e", 0.5, 0, 0], ["Te", "9d", 0.5, 0, 0.5]], "relaxed_in": "r²SCAN+rVV10", "starting_structure": "a calculated one from the Alexandria database"}, "values": {"sites": {"Y1": {"Vzz_1e21_V_per_m2": 0.37, "asymmetry": 0.0}, "Y2": {"Vzz_1e21_V_per_m2": 1.3, "asymmetry": 0.28}, "Ge": {"Vzz_1e21_V_per_m2": 1.04, "asymmetry": 0.0, "isotope": "73Ge", "quadrupole_coupling_size_MHz": 4.92, "highest_NQR_line_MHz": 0.821}, "As": {"Vzz_1e21_V_per_m2": 1.75, "asymmetry": 0.38, "Vzz_axis": "at 79° to its shortest bond (to Y)", "isotope": "75As", "quadrupole_coupling_size_MHz": 13.1, "highest_NQR_line_MHz": 6.72}, "Te": {"Vzz_1e21_V_per_m2": -3.14, "asymmetry": 0.3}}}, "ground_state": {"method": "r²SCAN+rVV10", "program": "dft", "energy_above_hull_meV_per_atom": 69, "magnetic_order": "none"}, "notes_on_the_results": {"notes": ["By Löwdin's projections, As's p orbital along the axis of Vzz holds 1.36 electrons, and the two across it 1.35 each on average. These counts move charge from anions to cations, so they compare only between sites with like neighbours, and to about 0.03 electron. In our tests an imbalance of under 0.2 electron followed the gradient poorly.", "At Y1, Y2, Ge and Te, a coarser mesh of k-points may change the gradient by up to a quarter, or by 0.04 × 10²¹ V/m² where it is small."]}, "run_times": {"this_property": ["r²SCAN+rVV10 single point with electric field gradients, 2 runs (15 atoms): 14 s (6×6×6 k-mesh) and 18 s (448 k-points) on 16 vCPUs (AMD EPYC).", "r²SCAN+rVV10 single point (15 atoms, 6×6×6 k-mesh): 29 s on 16 vCPUs (Intel Xeon).", "Together these used 16 vCPU-minutes."]}}